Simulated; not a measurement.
{"formula": "La3BeSbS7", "space_group": "P6_3", "property": "band gap", "method": {"name": "HSE06, without phonons or spin–orbit coupling, but for the values that name the coupling", "program": "dft", "known_error": "In our tests on 150 semiconductors to which it gave 1 to 4 eV, HSE06 missed the measured gap by 0.3 eV on average, and was up to about 1 eV too narrow in ionic ones."}, "notes": ["The change that spin–orbit coupling makes to the gap is from HSE06 made self-consistent with it."], "values": {"band_gap_eV": 2.15, "gap_type": "direct", "valence_top_at": "K", "conduction_bottom_at": "K", "least_direct_gap_eV": 2.15, "band_gap_with_spin_orbit_eV": 2.14, "least_direct_gap_with_spin_orbit_eV": 2.14}, "structure": {"cell": {"a": 10.232, "c": 6.36}, "sites": [["La", "6c", 0.143, 0.3977, 0], ["Be", "2b", "1/3", "2/3", 0.4124], ["Sb", "2a", 0, 0, 0.2383], ["S", "2b", "1/3", "2/3", 0.7576], ["S", "6c", 0.0973, 0.2521, 0.5632], ["S", "6c", 0.1142, 0.5917, 0.2822]], "relaxed_in": "r²SCAN", "starting_structure": "a calculated one from the Materials Project"}, "ground_state": {"method": "r²SCAN", "program": "dft", "energy_above_hull_meV_per_atom": 96, "band_gap_eV": 1.78, "band_gap_with_spin_orbit_eV": 1.76, "magnetic_order": "none"}, "run_times": {"this_property": ["HSE06 single point with band energies (24 atoms, 36 k-points, bands at 2 k-points): 52 s on 32 vCPUs (AMD EPYC).", "HSE06 single point with band energies (24 atoms, 12 k-points, bands at 1 k-point): 44 s on 16 vCPUs (AMD EPYC).", "HSE06+SOC single point with band energies (24 atoms, 12 k-points, bands at 1 k-point): 2.8 min on 32 vCPUs (AMD EPYC).", "Together these used 2.1 vCPU-hours."]}}